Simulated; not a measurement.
{"material": "Gd on ZnTe(001)", "family": "semiconductors under one contact", "design": {"semiconductor": "ZnTe", "face": "(001)", "contact": "Gd"}, "name": "Gd on ZnTe(001)", "semiconductor": "ZnTe", "semiconductor_face": "(001)", "contact": "Gd", "contact_structure": "hcp", "contact_space_group": "P6_3/mmc", "spin": "none, so any magnetic order is left out", "terminating_element": null, "segregated_element": null, "method": "Periodic cells of alternating semiconductor and contact, each with two interfaces and its own orientation of the contact, which takes the strain. The learned potential PET-MAD chose each cell's endings and arrangement. Our DFT code then relaxed all but the semiconductor's middle in r²SCAN (PAW, 480 eV). A barrier joins r²SCAN's Fermi level to the bulk's HSE06 band edges through the electrostatic potential in that middle, with spin–orbit coupling in the valence edge. It and the interface energy are means of the cell's two interfaces. The interface energy is against the bulk semiconductor and the strained contact, whose strain energy is the learned potential's, at the chemical potentials given, which are in the middle of any range that is left free, and against the pure element for any added atoms. That with no reservoir has each cell at the potentials that favour it least, of those that the two crystals allow. A relaxation has settled once its forces are under 0.12 eV/Å and the next step promises under 0.03 eV, or once they are under 0.35 eV/Å and two steps have gained under 0.03 eV.", "check_against_measurements": {"summary": "The calculated electron barriers were compared with 84 published values, for cleanly laid metals and a few silicides on 16 semiconductors, and their difference between two semiconductors under one contact was 0.42 eV off (root mean square), or 0.38 eV without two partly finished cases. Diamond, SiC, GaN and ZnO were then set aside, as their barriers had been 0.6 to 1.2 eV off in separate checks of changing the contact, and on the other eleven it was 0.30 eV off, against 0.58 eV for predicting none, with barriers that were 0.16 eV too low on average, and nearly 0.4 eV on ZnS, ZnTe and CdTe. The difference between two contacts on one III–V crystal was worse than predicting none, and so was that between two nitrides or other such compounds on Si or Ge. On Ge, counting a later comparison, six of the seven contacts that were calculated under 0.35 eV measure 0.49 to 0.60. The ordered alloys, InAs, GaSb, AlSb, AlP, BP, BAs, BeTe, CdSe, the polar faces of CdS, compound contacts on any of these but Si and Ge, hole barriers, interface energies and the effect of changing the face are unchecked.", "properties": {"electron barrier": {"bar": "missed, with an error in a change of 0.42 eV, against a bar of 0.40 and 1.50 for predicting no change, once two partly finished cases are counted", "least_change_taken_as_resolved": "0.45 eV"}}, "failed": {"a barrier's change between two contacts on one III–V crystal": "an error in a change of 0.22 eV, against a bar of 0.40 and 0.17 for predicting no change", "a barrier's change between two nitrides or other such compounds on Si or Ge": "an error in a change of 0.36 eV, against a bar of 0.40 and 0.26 for predicting no change"}}, "notes": ["the 4f electrons of Gd are held in the core, as for a trivalent atom", "every interface is clean and at 0 K; the search lets the outer 3 to 4 Å of each crystal mix, which for a reactive metal can take up most or all of the contact, as that may be only 11 Å thick", "the search is short and can miss the lowest arrangement, and the barriers have no image lowering or band bending", "the k-mesh is shifted to leave out the zone's centre, so states at a band's very edge aren't sampled; a negative barrier means that the Fermi level lies in the band, and its size is rough", "VASP supplied the band edges' small steps from the k-mesh to the true extrema, and the spin–orbit shift", "the learned potential was given Y in place of Gd"], "caution": "Some of these results are doubtful; see the notes after them.", "electron_barrier_eV": 1.06, "hole_barrier_eV": 0.9, "hse06_band_gap_eV": 1.96, "interface_energy_J_per_m2": -2.41, "interface_energy_with_no_reservoir_J_per_m2": -1.84, "values_are": "means over the cells", "cells_without_a_result": 0, "barrier_standard_error_eV": 0.14, "barrier_standard_error_is": "from the 0.14 eV by which such a contact's cells usually scatter", "chemical_potentials_against_the_elements_eV": {"Zn": -0.57, "Te": -0.57, "Gd": 0.0}, "cells": [{"contact_face": "(0001)", "contact_strains_percent": [-0.0, -3.8], "area_angstrom2": 56.1, "formula": "Gd26Te31Zn24", "electron_barrier_eV": 1.06, "hole_barrier_eV": 0.9, "interface_energy_J_per_m2": -2.41, "rough_electron_barriers_at_the_semiconductors_upper_and_lower_faces_from_the_field_in_its_middle_eV": [1.16, 0.96], "k_mesh": [6, 4, 1], "largest_force_eV_per_angstrom": 0.065, "relaxation_settled": true, "thickest_mixed_layer_angstrom": 6.0, "contact_atoms": 26, "contact_atoms_over_3.6_angstrom_from_the_semiconductors": 7, "structure_from_the_learned_potential": {"lattice_angstrom": [[4.324, 4.324, 0.0], [-8.647, 4.324, 0.0], [0.793, -2.437, 43.331]], "species": ["Te", "Gd", "Gd", "Gd", "Gd", "Te", "Gd", "Te", "Te", "Gd", "Gd", "Te", "Zn", "Gd", "Zn", "Zn", "Te", "Te", "Te", "Zn", "Zn", "Zn", "Te", "Te", "Te", "Zn", "Zn", "Zn", "Te", "Te", "Te", "Zn", "Zn", "Zn", "Te", "Te", "Te", "Zn", "Zn", "Zn", "Te", "Te", "Te", "Zn", "Zn", "Zn", "Te", "Te", "Te", "Zn", "Zn", "Zn", "Te", "Te", "Te", "Zn", "Gd", "Zn", "Te", "Zn", "Te", "Gd", "Gd", "Gd", "Te", "Te", "Te", "Gd", "Gd", "Gd", "Gd", "Gd", "Gd", "Gd", "Gd", "Gd", "Gd", "Gd", "Gd", "Gd", "Gd"], "cartesian_positions_angstrom": [[2.357, 4.09, -18.361], [-6.839, 5.145, -17.922], [-0.189, 6.486, -17.905], [-3.354, 5.393, -17.855], [-0.843, 3.042, -17.814], [-2.58, 7.342, -15.736], [2.876, 4.196, -15.364], [-2.952, 2.87, -15.245], [0.615, 2.17, -15.2], [-0.81, 5.086, -14.609], [-6.666, 4.551, -13.074], [-4.893, 7.17, -12.777], [0.823, 3.774, -12.701], [-1.633, 1.909, -12.259], [-1.473, 6.17, -11.925], [1.421, 2.206, -10.913], [-2.13, 4.186, -10.152], [-6.43, 4.175, -9.964], [2.126, 4.48, -9.776], [-4.215, 4.315, -8.48], [-0.127, 4.362, -8.378], [-8.608, 4.285, -8.358], [-4.309, 6.437, -6.903], [0.008, 2.169, -6.892], [-0.02, 6.52, -6.885], [-2.162, 2.162, -5.35], [-2.162, 6.486, -5.35], [2.162, 2.162, -5.35], [-2.162, 4.324, -3.822], [-6.486, 4.324, -3.822], [2.162, 4.324, -3.822], [0.0, 0.0, -2.293], [0.0, 4.324, -2.293], [-4.324, 4.324, -2.293], [0.0, 2.162, -0.764], [0.0, 6.486, -0.764], [-4.324, 6.486, -0.764], [-2.162, 6.486, 0.764], [2.162, 2.162, 0.764], [-2.162, 2.162, 0.764], [-6.486, 4.324, 2.293], [2.162, 4.324, 2.293], [-2.162, 4.324, 2.293], [0.0, 4.324, 3.822], [-4.324, 4.324, 3.822], [0.0, 0.0, 3.822], [0.0, 6.486, 5.35], [-4.324, 6.486, 5.35], [0.0, 2.162, 5.35], [2.167, 2.15, 6.85], [-2.149, 2.208, 6.866], [-2.18, 6.418, 6.876], [2.066, 4.362, 8.332], [-6.357, 4.277, 8.366], [-2.215, 4.306, 8.515], [0.007, 0.098, 9.546], [-4.341, 3.672, 10.586], [1.074, 4.999, 10.824], [0.122, 2.25, 11.135], [-1.492, 4.681, 11.201], [-4.382, 6.614, 11.229], [-2.113, 2.175, 13.239], [2.092, 2.15, 13.383], [-2.395, 6.181, 13.507], [-4.573, 4.035, 14.196], [0.094, 4.334, 14.384], [-0.036, 0.03, 14.409], [-4.057, 2.08, 16.706], [-6.583, 4.497, 16.735], [-0.595, 2.445, 16.697], [2.494, 3.65, 16.785], [-4.796, 3.828, 19.716], [-1.386, 4.698, 19.438], [1.198, 2.052, 19.606], [-3.96, 7.253, 19.521], [-2.262, 1.21, 19.578], [-3.335, 5.275, 22.579], [0.052, 6.066, 22.541], [2.72, 3.598, 22.493], [-6.823, 4.451, 22.42], [-0.816, 2.666, 22.476]]}, "structure_relaxed_in_r2scan": {"lattice_angstrom": [[4.324, 4.324, 0.0], [-8.647, 4.324, 0.0], [0.8, -2.413, 43.361]], "species": ["Te", "Gd", "Gd", "Gd", "Gd", "Te", "Gd", "Te", "Te", "Gd", "Gd", "Te", "Zn", "Gd", "Zn", "Zn", "Te", "Te", "Te", "Zn", "Zn", "Zn", "Te", "Te", "Te", "Zn", "Zn", "Zn", "Te", "Te", "Te", "Zn", "Zn", "Zn", "Te", "Te", "Te", "Zn", "Zn", "Zn", "Te", "Te", "Te", "Zn", "Zn", "Zn", "Te", "Te", "Te", "Zn", "Zn", "Zn", "Te", "Te", "Te", "Zn", "Gd", "Zn", "Te", "Zn", "Te", "Gd", "Gd", "Gd", "Te", "Te", "Te", "Gd", "Gd", "Gd", "Gd", "Gd", "Gd", "Gd", "Gd", "Gd", "Gd", "Gd", "Gd", "Gd", "Gd"], "cartesian_positions_angstrom": [[2.38, 4.088, -18.314], [-6.827, 5.159, -17.925], [-0.224, 6.509, -17.915], [-3.368, 5.351, -17.866], [-0.822, 3.02, -17.824], [-2.61, 7.322, -15.749], [2.913, 4.091, -15.277], [-2.983, 2.94, -15.279], [0.55, 2.165, -15.078], [-0.771, 5.078, -14.63], [-6.636, 4.503, -13.038], [-4.762, 6.925, -12.756], [0.832, 3.956, -12.612], [-1.591, 2.046, -12.345], [-1.454, 6.102, -11.887], [1.361, 2.192, -10.949], [-2.14, 4.213, -10.101], [-6.459, 4.186, -9.917], [2.127, 4.492, -9.827], [-4.244, 4.324, -8.469], [-0.092, 4.378, -8.39], [-8.638, 4.289, -8.362], [-4.316, 6.448, -6.885], [0.005, 2.179, -6.891], [-0.016, 6.522, -6.871], [-2.162, 2.162, -5.35], [-2.162, 6.486, -5.35], [2.162, 2.162, -5.35], [-2.162, 4.324, -3.822], [-6.486, 4.324, -3.822], [2.162, 4.324, -3.822], [0.0, 0.0, -2.293], [0.0, 4.324, -2.293], [-4.324, 4.324, -2.293], [0.0, 2.162, -0.764], [0.0, 6.486, -0.764], [-4.324, 6.486, -0.764], [-2.162, 6.486, 0.764], [2.162, 2.162, 0.764], [-2.162, 2.162, 0.764], [-6.486, 4.324, 2.293], [2.162, 4.324, 2.293], [-2.162, 4.324, 2.293], [0.0, 4.324, 3.822], [-4.324, 4.324, 3.822], [0.0, 0.0, 3.822], [0.0, 6.486, 5.35], [-4.324, 6.486, 5.35], [0.0, 2.162, 5.35], [2.168, 2.186, 6.871], [-2.148, 2.186, 6.888], [-2.181, 6.434, 6.879], [2.023, 4.361, 8.374], [-6.344, 4.294, 8.353], [-2.19, 4.313, 8.477], [0.003, 0.076, 9.518], [-4.286, 3.579, 10.558], [1.278, 4.797, 11.045], [0.043, 2.262, 11.069], [-1.414, 4.698, 11.16], [-4.371, 6.588, 11.173], [-2.145, 2.172, 13.266], [2.074, 2.224, 13.279], [-2.393, 6.126, 13.469], [-4.648, 4.042, 14.172], [0.082, 4.366, 14.39], [-0.031, 0.064, 14.396], [-3.986, 2.154, 16.724], [-6.592, 4.532, 16.784], [-0.538, 2.438, 16.704], [2.48, 3.734, 16.821], [-4.833, 3.812, 19.733], [-1.454, 4.698, 19.462], [1.186, 2.066, 19.663], [-4.005, 7.221, 19.609], [-2.299, 1.244, 19.657], [-3.368, 5.313, 22.587], [-0.009, 6.07, 22.527], [2.675, 3.601, 22.533], [-6.869, 4.461, 22.434], [-0.869, 2.659, 22.483]]}}], "notes_on_the_results": {"known_limit": "Where our DFT code holds a lanthanide's 4f shell in the core, it uses pslibrary's PAW files with an added f projector. That projector was set by agreement with VASP, so a repeat in VASP isn't wholly independent. ", "notes": ["in cell 1 the two interfaces together are rich in the semiconductor's anions, as the search could choose among a face's endings and add atoms; a real contact with fewer to draw on could have another barrier", "in its cell the two crystals have mixed, so the interface isn't abrupt: the barrier there is that of the mixed layer found, and not of the contact's own crystal and face, and the interface energy includes the heat of that reaction, as far as this thin cell and short search let it go", "the search could add or remove atoms at the chemical potentials given, as if from a reservoir, and the interface energy includes what that gained; had the two crystals been their only source, with pure elements left over, the same cells would give −1.84 J/m², or less if those elements reacted in turn", "the calculated gap is 0.2 to 0.4 eV narrower than the measured one"]}, "run_times": ["structure search with the learned potential PET-MAD (81 atoms): 525 s on 16 vCPUs (AMD EPYC).", "r²SCAN relaxation in our DFT code (81 atoms): 417 s on 16 vCPUs (AMD EPYC).", "r²SCAN single point in our DFT code (81 atoms): 588 s on 16 vCPUs (AMD EPYC)."]}